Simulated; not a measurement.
{"formula": "YSc2Ru3", "space_group": "P4/mmm", "property": "orbital make-up of the electronic states", "method": {"name": "r²SCAN, with Löwdin's projections of the states", "program": "our DFT code", "known_error": "In our tests on 61 crystals, our DFT code and VASP agreed within 0.05 eV on a centre and 1 point on a share nine times in ten, but another choice of orbitals often changes a share by 10 to 60% of itself, and typically moves a centre by 0.1 eV, or by 0.3 for an early metal's d and 0.7 for a metal's p."}, "notes": ["Our DFT code projects the states on free atoms' orbitals, made orthogonal by Löwdin's method, and our own script averages over energy, so counts and shares are approximate.", "A shell's centre is the mean energy of the middle 80% of its filled states, over all its element's atoms, and its marks are the means around their 10% and 90% points. Its count includes its share of the bonds, so a formally empty shell has one too.", "Energies are from the Fermi level, and states are counted down to −12 eV, or −17 for Y 4d and Sc 3d. A shell may have gaps between its marks, so its centre is a mean and needn't be a level. Weight in a distant band can pull a mark far out, and the centre too.", "Densities of states are of both spins, and are converged to about 5%, except beside narrow peaks and in dips. Those at the Fermi level are averaged over about 0.1 eV, so beside a steep edge they take in its tail.", "The rest of the states lies in shells that aren't named, such as most elements' outer s, or in no orbital, as between the atoms. Most metals' empty p shells aren't projected on, so their neighbours' counts and shares take in part of that weight.", "The d shells of Y and Sc are wide enough to take in part of the neighbours' states, so their weight in the filled states and at the Fermi level can be too high."], "values": {"filled_shells": {"Y 4d": {"electrons_per_atom": 2.1, "centre_eV": -1.93, "lower_mark_eV": -3.2, "upper_mark_eV": -0.4}, "Sc 3d": {"electrons_per_atom": 1.8, "centre_eV": -1.74, "lower_mark_eV": -3.1, "upper_mark_eV": -0.4}, "Ru 4d": {"electrons_per_atom": 7.5, "centre_eV": -1.57, "lower_mark_eV": -2.9, "upper_mark_eV": -0.4}}, "states_at_the_fermi_level_per_eV_per_atom": 0.77, "mean_states_per_eV_per_atom_in_ranges_from_the_fermi_level": {"−1.5 to 0 eV": 1.59, "−0.3 to 0 eV": 1.16, "0 to 0.3 eV": 0.59, "0 to 1.5 eV": 0.34}, "shares_at_the_fermi_level_percent": {"Ru 4d": 54, "Sc 3d": 17, "Y 4d": 10, "the rest": 18}, "states_at_the_fermi_level_per_eV_per_atom_of_its_element": {"Y 4d": 0.47, "Sc 3d": 0.4, "Ru 4d": 0.83}}, "structure": {"cell": {"a": 3.258, "c": 9.786}, "sites": [["Y", "1a", 0, 0, 0], ["Sc", "2g", 0, 0, 0.3389], ["Ru", "1d", 0.5, 0.5, 0.5], ["Ru", "2h", 0.5, 0.5, 0.1804]], "relaxed_in": "r²SCAN", "starting_structure": "a calculated one from the Alexandria database"}, "ground_state": {"method": "r²SCAN", "program": "our DFT code", "energy_above_hull_meV_per_atom": 34, "magnetic_order": "none"}, "notes_on_the_results": {"notes": ["Within 1.5 eV of the Fermi level the density of states, per eV and atom and averaged over about 0.1 eV, is highest (2.08) at −0.85 eV. Within 1.5 eV of the Fermi level it is lowest (0.14) at +1.20 eV."]}, "run_times": {"this_property": ["Our DFT code, r²SCAN single point with density of states (6 atoms, 484 k-points, 2,800-point k-mesh for the density of states): 28 s on 4 vCPUs (AMD EPYC)."]}}